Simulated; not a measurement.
{"formula": "C12H10Cu2N4O8", "space_group": "P2_1/c", "property": "effective masses", "method": {"name": "r²SCAN+rVV10 without spin–orbit coupling or phonons, as the bare bands' conductivity masses, averaged over each edge's carriers at 300 K", "program": "The DFT code and BoltzTraP2 26.3.1"}, "notes": ["The layers lie in the bc plane.", "A carrier's mass is the harmonic mean over directions.", "The distance to the next band is the least at one k-point, among the states within 0.1 eV of the edge.", "The moments are held in their order, which a real crystal may have lost at 300 K. Another order, even of nearly the same energy, can halve or double a heavy mass.", "Values are capped at 50 mₑ. A heavier mass is only rough, and the interpolation's noise can make it far too light.", "Coordinates of k are in the reciprocal axes of the conventional cell.", "The remaining notes are on the crystal's structure and ground state.", "r²SCAN binds monovalent Cu in oxides too weakly against divalent Cu and the metal, by about 0.1 eV for each Cu atom in our test against measurement. So it makes Cu₂O unstable against CuO and Cu, though the real one is stable.", "Without a U, the gap in r²SCAN+rVV10 of a compound with moments on an open d shell can be several times too narrow.", "r²SCAN+rVV10 can choose the wrong magnetic order, or give one to a crystal that really has none."], "caution": "Some of these results are doubtful; see the notes after them.", "structure": {"cell": {"a": 8.704, "b": 7.976, "c": 11.022, "beta": 115.2}, "sites": [["Cu", "4e", 0.0554, 0.1906, 0.2184], ["C", "4e", 0.091, 0.5105, 0.5227], ["C", "4e", 0.1212, 0.5744, 0.1538], ["C", "4e", 0.3078, 0.636, 0.4941], ["C", "4e", 0.3214, 0.1227, 0.4673], ["C", "4e", 0.3582, 0.0465, 0.178], ["C", "4e", 0.4215, 0.5612, 0.6111], ["O", "4e", 0.0372, 0.0519, 0.6536], ["O", "4e", 0.1049, 0.7174, 0.1976], ["O", "4e", 0.2498, 0.2418, 0.3834], ["O", "4e", 0.4353, 0.1433, 0.5808], ["N", "4e", 0.1405, 0.6094, 0.4496], ["N", "4e", 0.1915, 0.0704, 0.1338], ["H", "4e", 0.2178, 0.5656, 0.1141], ["H", "4e", 0.274, -0.0048, 0.4313], ["H", "4e", 0.3495, 0.7162, 0.4343], ["H", "4e", 0.4401, 0.1117, 0.2683], ["H", "4e", 0.4439, 0.0855, 0.8524]], "relaxed_in": "r²SCAN+rVV10", "starting_structure": "a measured one from the Crystallography Open Database"}, "values": {"electron_mass_mₑ": "over 50", "electron_masses_by_direction_mₑ": {"at 9° from c": "over 50", "along b": "over 50", "at 9° from the normal to the bc plane": "over 50"}, "electron_mass_within_layers_mₑ": "over 50", "electron_density_of_states_mass_mₑ": 25, "effective_density_of_conduction_states_at_300_K_per_cm3": 3.2e+21, "conduction_bottom_at": "near k = (0, 0.31, 0)", "distance_to_the_next_conduction_band_of_its_spin_eV": 0.0, "hole_mass_mₑ": 16, "hole_masses_by_direction_mₑ": {"along b": 5.5, "along c": "over 50", "normal to the bc plane": "over 50"}, "hole_mass_within_layers_mₑ": 10, "hole_density_of_states_mass_mₑ": 12, "effective_density_of_valence_states_at_300_K_per_cm3": 1.1e+21, "valence_top_at": "zone-boundary point k = (0.5, 0, 0)", "distance_to_the_next_valence_band_of_its_spin_eV": 0.0}, "ground_state": {"method": "r²SCAN+rVV10", "program": "dft", "energy_above_hull_meV_per_atom": 236, "magnetic_order": "antiferromagnetic"}, "notes_on_the_results": {"notes": ["The conduction band comes within 0.02 eV of its bottom at Γ too.", "Electrons, whose edge lies at a point near k = (0, 0.31, 0): 120 mₑ at 9° from c, 150 along b and 280 at 9° from the normal to the bc plane, with a harmonic mean of 160. Within the layers the mass runs from 120 mₑ along c to 150 along b, with a harmonic mean of 130. Their band comes within 0.02 eV of that edge at Γ, where the gap counts as direct. Their density-of-states mass, with all bands and valleys, is 25.3 mₑ. At the edge's own wavevector, the next band of its spin lies 0.01 eV higher. Among the states within 0.1 eV of the edge, that vertical distance falls to zero.", "The valence band comes within 0.02 eV of its top at Γ too.", "Holes, whose edge lies at the zone-boundary point k = (0.5, 0, 0): 5.52 mₑ along b, 110 along c and 960 normal to the bc plane, with a harmonic mean of 15.7. Within the layers the mass runs from 5.52 mₑ along b to 110 along c, with a harmonic mean of 10.5, or 9.94 with the heavier counted as 50. Their band comes within 0.02 eV of that edge at Γ, where the gap counts as direct. Their density-of-states mass, with all bands and valleys, is 12.1 mₑ. At the edge's own wavevector, the next band of its spin lies 0.10 eV lower. Among the states within 0.1 eV of the edge, that vertical distance falls to zero.", "HSE06 puts the conduction bottom at zone-boundary point k = (0.5, 0, 0), so the electrons' masses may differ from these.", "HSE06 puts the valence top near k = (0.09, 0, 0), so the holes' masses may differ from these.", "The gap of these bands, 1.76 eV, is well under HSE06's, 3.41, but HSE06 can overstate the gaps of such compounds, so either may be the nearer.", "The remaining notes are on the crystal's structure and ground state.", "Its volume ends 7% smaller than in the measured structure from which it began. The calculation leaves out thermal and zero-point expansion."], "on_the_method": {"known_error": "We have no test on magnets or on bands as narrow as its electrons' and holes', whose masses depend strongly on the functional, and whose real carriers often hop as small polarons."}}, "run_times": {"this_property": ["r²SCAN+rVV10 single point with band energies, 6 runs (72 atoms, 60 k-points, spin-polarised): from 62 s (bands at 1 k-point) to 9.9 min (bands at 320 k-points) on 16 vCPUs (AMD EPYC), summing to 29 min.", "BoltzTraP2, band interpolation and Boltzmann transport (72 atoms, 18 bands, 273 irreducible k-points): 5 s on 4 vCPUs (AMD EPYC).", "Together these used 7.7 vCPU-hours."]}}